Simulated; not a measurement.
{"property": "migration barrier of a dopant or an impurity", "host": "CaF2", "host_structure": "fluorite-type", "guest": "P", "defect": "interstitial P", "charge": 5, "unpaired_electrons": 0, "choice_of_charge": "A rough first look in r²SCAN tried the charges +5, +3, +1 and −1. This one was taken as the lowest of those over part of the gap. It needn't be the stable one at a given Fermi level.", "definition": "The highest point of the lowest path that was found on which the guest can travel without end in at least one direction, counted from the defect's lowest form (a form is a relaxed local minimum), at a fixed charge and spin. As for diffusion in equilibrium, the path needn't pass through that form, though a guest that starts there has to get out of it first. The guest may take a host atom's site while that atom stays beside it (within 3.3 Å for the lowest form, unless the path has a lower one, and about 4.7 Å on the way, or 0.3 Å more in the larger cell). It leaves out the energy to form the defect, and any trapping at others.", "method": "Plane-wave PAW DFT in our DFT code, on the host's r²SCAN lattice, with the supercell fixed and all atoms free. Forms were relaxed from many starts and joined by climbing-image elastic bands, in r²SCAN at 420 eV, in 81 sites with one mean-value k-point. The search then went on from its low forms and hops in 324 sites with the Γ point. In all it took 270 relaxations and 191 bands in r²SCAN. r²SCAN's barrier is from single points on the deciding structures, at 520 eV with one mean-value k-point. HSE06's adds to each of those the change from r²SCAN to HSE06 in the 81-site cell, where both relaxed the forms and the bands. HSE06 had no search of its own. The barrier has no spin polarisation. Single points at 420 eV, with the searches' k-points, then tested the lowest form and the highest saddle against r²SCAN's triplet and, if that lay under 2.5 eV above, against a start with opposite spins. Warnings about magnetism can come from those. A charged cell has a uniform background, and no correction, which would nearly cancel in a barrier. There is no zero-point, thermal, spin–orbit or added dispersion term.", "known_errors": "Against measured barriers of interstitials, r²SCAN missed 13 in covalent semiconductors, mostly silicon, by 0.11 eV on average (at worst 0.75 too low); 5 of H, Li and He in TiO₂, SnO₂ and In₂O₃ by 0.42 eV on average (at worst 1.15 too low); and 10 loosely measured ones, most in nitrides, by 0.43 eV on average (at worst 1.15 too low). HSE06 did about as well. None was of a halogen or in HfO₂, ZrO₂ or Al₂O₃, and a measured barrier can include trapping or be along a harder direction. The search can miss a lower form or path. A second one, with other random starts and twice the effort, moved 3 of 97 barriers by over 0.1 eV. VASP, on the same structures, came within 0.02 eV of 18 r²SCAN barriers of closed-shell defects in hosts with a gap, on average, and 0.11 at worst.", "doubts": ["Some of these results are doubtful; see the notes after them."], "migration_barrier_eV": {"r2SCAN": 2.88, "HSE06": 2.91}, "r2SCAN_barrier_is_for_travel": "in all three dimensions", "directions": {"about": "These are r²SCAN's as relaxed, and those by extent count from form A. Directions and planes are in the conventional cell, and stand for their equivalents, which together may span more dimensions than one path does. All but the lowest had a lighter search, and so are upper bounds.", "r2SCAN_barriers_by_extent_of_travel_eV": {"in all three dimensions": 2.88}}, "path": {"about": "Structures and energies here are r²SCAN's as relaxed, before the final single points, and energies count from form A. A letter stands for all of a form's copies by symmetry, and a hop may be taken either way. Up to five of the lowest forms are listed, with those on the path. Other atoms than those named may lie well off their sites.", "forms": {"A": {"r2SCAN_energy_eV": 0.0, "is": "P 0.8 Å from a site of Ca, with a displaced Ca atom 3.3 Å from it. Nearest to the guest are 6 F at 1.60 to 1.62 Å."}, "B": {"r2SCAN_energy_eV": 0.42, "is": "P between the sites, with a displaced Ca atom 3.7 Å from it. Nearest to the guest are 6 F at 1.57 to 1.65 Å."}, "C": {"r2SCAN_energy_eV": 0.44, "is": "P 1.0 Å from a site of Ca, with a displaced Ca atom 3.3 Å from it. Nearest to the guest are 6 F at 1.58 to 1.65 Å."}, "D": {"r2SCAN_energy_eV": 0.79, "is": "P 0.9 Å from a site of Ca, with a displaced Ca atom 3.3 Å from it. Nearest to the guest are 6 F at 1.58 to 1.64 Å."}, "E": {"r2SCAN_energy_eV": 0.79, "is": "P 0.9 Å from a site of Ca, with a displaced Ca atom 3.3 Å from it. Nearest to the guest are 6 F at 1.58 to 1.64 Å."}, "F": {"r2SCAN_energy_eV": 0.91, "is": "P between the sites, with a displaced Ca atom 3.3 Å from it. Nearest to the guest are 6 F at 1.57 to 1.65 Å."}, "G": {"r2SCAN_energy_eV": 1.32, "is": "P between the sites, with a displaced Ca atom 3.7 Å from it. Nearest to the guest are 6 F at 1.55 to 1.69 Å."}, "H": {"r2SCAN_energy_eV": 1.37, "is": "P between the sites, with a displaced Ca atom 3.5 Å from it, and a host atom on another element's site. Nearest to the guest are 6 F at 1.55 to 1.67 Å."}, "I": {"r2SCAN_energy_eV": 1.38, "is": "P between the sites, with a displaced Ca atom 3.5 Å from it, and a host atom on another element's site. Nearest to the guest are 6 F at 1.55 to 1.67 Å."}, "J": {"r2SCAN_energy_eV": 2.63, "is": "P on a site of F, with a displaced F atom 1.6 Å from it. Nearest to the guest are 6 F at 1.58 to 1.62 Å."}}, "hops": [{"hop": 1, "between": ["B", "A"], "largest_moves": "F by 1.9 Å, F by 1.8 Å, F by 1.6 Å, F by 1.3 Å and P by 0.4 Å", "r2SCAN_energies_along_it_eV": [0.42, 0.48, 1.43, 1.78, 1.75, 1.14, 0.18, 0.06, 0.0, 0.0]}, {"hop": 2, "between": ["B", "G"], "largest_moves": "F by 2.1 Å, F by 1.4 Å, F by 1.2 Å, F by 1.0 Å and P by 0.6 Å", "r2SCAN_energies_along_it_eV": [0.42, 0.56, 1.88, 2.81, 1.46, 1.35, 1.32]}, {"hop": 3, "between": ["G", "H"], "largest_moves": "F by 2.4 Å", "r2SCAN_energies_along_it_eV": [1.32, 1.33, 1.35, 1.42, 1.63, 1.74, 1.64, 1.46, 1.37]}, {"hop": 4, "between": ["H", "I"], "largest_moves": "F by 2.4 Å", "r2SCAN_energies_along_it_eV": [1.37, 1.46, 1.62, 1.71, 1.6, 1.46, 1.38]}, {"hop": 5, "between": ["J", "I"], "largest_moves": "F by 2.4 Å, Ca by 2.2 Å, F by 2.1 Å, F by 1.9 Å, F by 1.5 Å, F by 1.2 Å and P by 1.1 Å", "r2SCAN_energies_along_it_eV": [2.63, 2.63, 2.8, 2.88, 2.57, 1.98, 1.82, 1.79, 1.56, 1.38], "is_the_highest": true}], "a_sequence_of_hops_that_repeats": [1, 2, 3, 4, 5, 5, 4, 3, 2, 1], "at_the_highest_saddle": "Nearest to the guest are 6 F at 1.56 to 1.63 Å."}, "r2SCAN_as_relaxed_by_sites_in_the_supercell_eV": {"81": 3.11, "324": 2.88, "81, for the larger cell's form and saddle": 2.97}, "structures": {"about": "The cells are the host's r²SCAN ones. The atoms are those within 4.5 Å of the guest, in Å from it, as r²SCAN relaxed them. The saddle needn't lie beside the lowest form.", "space_group": "Fm-3m (225)", "conventional_cell_ang": [[5.439, 0.0, 0.0], [0.0, 5.439, 0.0], [0.0, 0.0, 5.439]], "supercell_ang": [[0.0, 0.0, 16.316], [16.316, 0.0, 0.0], [0.0, 16.316, 0.0]], "lowest_form": ["P 0.00 0.00 0.00", "F 0.07 1.13 -1.13", "F 0.07 -1.13 1.13", "F 1.14 -0.80 -0.80", "F 1.09 0.84 0.84", "F -1.11 -0.83 -0.83", "F -1.16 0.80 0.80", "F -2.47 1.46 -1.51", "F -2.47 -1.51 1.46", "Ca -3.26 -0.04 -0.04", "Ca 2.16 2.89 -0.01", "Ca 2.16 -0.01 2.89", "F 3.09 1.33 -1.38", "F 3.09 -1.38 1.33", "Ca 2.15 -0.04 -2.94", "Ca 2.15 -2.94 -0.04", "F 3.38 1.40 1.40", "F 3.38 -1.46 -1.46", "F 0.60 3.83 1.36", "F 0.60 1.36 3.83", "Ca -0.88 2.81 -2.87", "Ca -0.88 -2.87 2.81", "Ca -0.81 2.86 2.86", "F 0.59 -1.41 -3.86", "F 0.59 -3.86 -1.41", "F 0.59 3.89 -1.38", "F 0.59 -1.38 3.89", "F 0.58 1.33 -3.93", "F 0.58 -3.93 1.33", "Ca -0.84 -2.91 -2.91", "F -3.68 -1.54 -1.54", "F -3.83 1.43 1.43"], "highest_saddle": ["P 0.00 0.00 0.00", "F -1.48 -0.35 0.35", "F 0.31 -1.56 -0.10", "F 0.31 0.10 1.56", "F 1.55 0.30 -0.30", "F -0.30 1.60 -0.04", "F -0.30 0.04 -1.60", "Ca 2.23 -1.33 1.33", "Ca 1.29 1.96 -1.96", "Ca -2.26 -1.26 -1.80", "Ca -2.26 1.80 1.26", "F -0.23 -2.42 2.42", "F -3.50 0.33 -0.33", "F -0.47 -2.34 -2.77", "F -0.47 2.77 2.34", "F 2.26 0.24 -2.90", "F 2.26 2.90 -0.24", "F 2.54 -2.69 -0.31", "F 2.54 0.31 2.69", "F 3.88 -0.19 0.19", "F -2.98 -2.54 -0.22", "F -2.98 0.22 2.54", "F -0.46 2.84 -2.84", "F -3.00 0.31 -3.07", "F -3.00 3.07 -0.31", "Ca 3.84 -1.33 -1.76", "Ca 3.84 1.76 1.33", "Ca 1.12 -3.99 -1.70", "Ca 1.12 1.70 3.99", "Ca -1.77 -1.26 3.93", "Ca -1.77 -3.93 1.26"]}, "notes_on_the_results": {"doubts": ["7 of the search's elastic bands or relaxations gave no result, which could hide a lower path.", "In r²SCAN a form with the displaced host atom further from the guest, or the host further rearranged, lies up to 0.1 eV below the lowest compact form. It isn't the zero here, so the barrier may be too low by that much, or the defect may break up before it travels.", "In r²SCAN the search met a form with two or more host atoms on other elements' sites, 2.6 eV under the path's top. It doesn't follow such forms, and a path through them could be lower."]}, "warnings_in_any_run_including_those_set_aside": {"cutoff_below_recommended": "The cutoff of 420 eV is below the recommended 500 eV.", "barrier_in_doubt": "The path is highest at an end point, so it has no barrier, to the accuracy of force_tolerance.", "neb_end_point": "The last end point is at least 0.117 eV higher than another geometry on the same side of the energy maximum, so the barrier from this end point is underestimated.", "lost_moment": "An atom or the cell lost its initial magnetic moment."}, "run_times": ["a first look at one charge, with several r²SCAN relaxations side by side, in our DFT code (82 atoms): 572 s on 16 vCPUs (AMD EPYC).", "a stretch of the search, which is many r²SCAN relaxations and elastic bands, in our DFT code, 8 runs (82 to 325 atoms): 2,805 to 6,427 s each on 16 vCPUs (AMD EPYC).", "r²SCAN single point, in our DFT code, 2 runs (82 atoms): 26 s each on 16 vCPUs (AMD EPYC).", "r²SCAN single point, at the higher cutoff and on the finer mesh, in our DFT code, 5 runs (325 atoms): 146 to 196 s each on 16 vCPUs (AMD EPYC).", "relaxations in r²SCAN and then in HSE06, in our DFT code (82 atoms): 75 s on 16 vCPUs (AMD EPYC).", "elastic bands in r²SCAN and then in HSE06, with their ends' relaxations, in our DFT code, 4 runs (82 atoms): 336 to 458 s each on 16 vCPUs (AMD EPYC).", "HSE06 single point, in our DFT code (82 atoms): 60 s on 16 vCPUs (AMD EPYC).", "r²SCAN single points that test a closed shell against spin-polarised states, in our DFT code, 3 runs (82 to 325 atoms): 54 to 395 s each on 16 vCPUs (AMD EPYC)."]}